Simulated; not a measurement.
{"formula": "SiO2", "space_group": "P4_32_12", "property": "a calculation that gave no result", "of": {"calculation": "full electron–phonon transport", "settings": {"carriers": "electrons"}}, "method": {"name": "An attempt at the Boltzmann equation with all phonons and electron–phonon matrix elements in PBEsol at the structure given", "program": "ABINIT 10.8.3, and our DFT code for HSE06's bands"}, "notes": ["The remaining notes are on the crystal's structure and ground state.", "A real form can lie above another if it is made at high pressure or temperature. DFT can also misrank two forms, as r²SCAN puts rutile above anatase, and hcp Co above bcc.", "The gap in r²SCAN is typically 20 to 30% too narrow, by our tests."], "caution": "The crystal's structure or ground state is in some doubt; see the notes after the results.", "structure": {"cell": {"a": 7.527, "c": 8.645}, "sites": [["Si", "4a", 0.085, 0.085, 0], ["Si", "8b", 0.1194, 0.6749, 0.999], ["O", "8b", 0.0576, 0.3753, 0.404], ["O", "8b", 0.1191, 0.8836, 0.4521], ["O", "8b", 0.1359, 0.2057, 0.1469]], "relaxed_in": "r²SCAN", "starting_structure": "a measured one from the Crystallography Open Database"}, "ground_state": {"method": "r²SCAN", "program": "our DFT code", "energy_above_hull_meV_per_atom": 11, "magnetic_order": "none"}, "notes_on_the_results": {"notes": ["It was stopped before it finished.", "The remaining notes are on the crystal's structure and ground state.", "The crystal lies 11 meV per atom above another structure of this formula, a measured one (COD 9005017) in space group P3_221."]}, "run_times": {"this_calculation": ["ABINIT, PBEsol search for band valleys with its ground state (36 atoms): 81 min on 32 vCPUs (AMD EPYC).", "ABINIT, PBEsol DFPT electron–phonon coupling with its ground state and iterative Boltzmann mobilities, unfinished (36 atoms, 3×3×3 q-mesh): 8.9 min on 60 vCPUs (AMD EPYC)."]}}